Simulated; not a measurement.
{"material": "amorphous La₀.₆Zr₀.₄O₁.₄₆N₀.₁₆ on GaN", "family": "amorphous insulators on GaN and silicon carbide", "design": {"channel": "GaN", "host": "La", "guest": "Zr", "share": 0.4, "nitrogen": 0.1}, "what": "one cell of amorphous La₀.₆Zr₀.₄O₁.₄₆N₀.₁₆", "formula": "La22Zr15N6O54", "method": "Quenched from the melt with the learned potential PET-MAD, which also gave the vibrations, and relaxed with its cell in r²SCAN (our DFT code). The gap with vibrations is from one snapshot, so its difference from the gap at rest is noisy. A gap is at Γ. It passes over one filled level for every 20 anions, and up to as many empty ones that are spread over fewer than ten atoms. The optical permittivity is from r²SCAN in VASP.", "check_against_measurements": {"summary": "Barriers for holes were compared with 18 photoemission values from three groups, mostly of simple oxides on GaN. A change of insulator within one group's values was 0.63 eV off, against 1.03 eV for predicting no change, but among the metal oxides alone it was hardly better than predicting no change. Barriers for electrons failed the same check (1.6 eV off, no better than no change), and oxynitrides, the interface's own dipole and the other properties are unchecked.", "properties": {"barrier for holes": {"bar": "missed, with an error in a change of 0.63 eV, where 0.5 was allowed and predicting no change gives 1.03", "least_change_taken_as_resolved": "0.65 eV"}}, "failed": {"barrier for electrons": "an error in a change of 1.63 eV, against a bar of 0.50 and 1.60 for predicting no change"}}, "known_limit": "Against 12 measured cases on GaN and SiC, ten of this method's conduction edges were within about 0.8 eV, as often high as low. MgO's was about 3 eV too low, and that of an oxide of Al and Ti 1.5 eV too high. So a change in the barrier for electrons between insulators was no better than predicting none.", "caveats": ["By our own rule, a cell is partly crystallised if its cations' strongest Bragg peak is over half a perfect crystal's. Glassy ones have 0.15 to 0.4 of it, and some lie between.", "The hybrid's gaps of these glasses can miss those of real films by about 2 eV either way. Silica's is 9.9 eV against a measured 8.9 (Afanas'ev and Stesmans, 2000), and MgO's barriers on GaN are 2.3 eV for holes and 0.1 for electrons, against a measured 1.2 and 2.8 (Supardan and colleagues, 2019)."], "quench_ps": 13.8, "partly_crystallised": false, "density_g_cm3": 5.896, "optical_permittivity_zz": 4.66, "gap_ev": {"r2scan": 3.375, "hse06": 4.226, "dielectric_dependent_pbe0": 4.691, "dielectric_dependent_pbe0_with_vibrations": 4.578}, "cations": {"La": {"anions_around": 6.864, "median_bond_angstrom": 2.506}, "Zr": {"anions_around": 5.667, "median_bond_angstrom": 2.109}}, "largest_force_left_ev_angstrom": 0.052, "structure_from_learned_potential": {"lattice_angstrom": [[11.511, 0.0, 0.0], [0.0, 11.511, 0.0], [0.0, 0.0, 11.511]], "sites_fractional": [["O", 0.721, 0.4605, 0.6176], ["La", 0.0142, 0.113, 0.5144], ["O", 0.1514, 0.0097, 0.879], ["O", 0.9525, 0.4782, 0.7185], ["La", 0.907, 0.4372, 0.9688], ["O", 0.7912, 0.3318, 0.1357], ["O", 0.4036, 0.7411, 0.3307], ["Zr", 0.406, 0.2761, 0.6328], ["O", 0.9003, 0.0827, 0.2394], ["O", 0.8038, 0.4837, 0.3805], ["O", 0.42, 0.0899, 0.588], ["O", 0.0264, 0.2131, 0.0602], ["N", 0.4622, 0.4689, 0.0105], ["O", 0.936, 0.5521, 0.1711], ["La", 0.7727, 0.9266, 0.3053], ["La", 0.7725, 0.8172, 0.9378], ["O", 0.2189, 0.5069, 0.1139], ["O", 0.8758, 0.0887, 0.7026], ["La", 0.0038, 0.7341, 0.1151], ["Zr", 0.566, 0.5835, 0.9084], ["N", 0.4354, 0.6387, 0.7971], ["O", 0.6671, 0.9673, 0.121], ["La", 0.5233, 0.8386, 0.7695], ["La", 0.0217, 0.756, 0.4674], ["La", 0.0065, 0.6704, 0.7706], ["O", 0.3498, 0.2208, 0.0246], ["O", 0.1678, 0.1136, 0.3685], ["O", 0.6384, 0.531, 0.2024], ["O", 0.8833, 0.9431, 0.4894], ["O", 0.6839, 0.9531, 0.7992], ["O", 0.6178, 0.2179, 0.0147], ["O", 0.9054, 0.757, 0.3126], ["Zr", 0.3714, 0.6216, 0.6404], ["La", 0.4854, 0.152, 0.8762], ["O", 0.1993, 0.6182, 0.7026], ["Zr", 0.3513, 0.3757, 0.1296], ["La", 0.5177, 0.1053, 0.1676], ["O", 0.1416, 0.4169, 0.8722], ["O", 0.3524, 0.709, 0.0903], ["Zr", 0.6913, 0.6307, 0.6228], ["Zr", 0.6252, 0.3877, 0.0846], ["O", 0.353, 0.4442, 0.6362], ["N", 0.6869, 0.1034, 0.5638], ["O", 0.5492, 0.2713, 0.7318], ["O", 0.6857, 0.6714, 0.7881], ["Zr", 0.5487, 0.1019, 0.4592], ["Zr", 0.0696, 0.1405, 0.2126], ["O", 0.9138, 0.6518, 0.9404], ["N", 0.529, 0.612, 0.5341], ["O", 0.5542, 0.9397, 0.3827], ["Zr", 0.7845, 0.6197, 0.2599], ["La", 0.2654, 0.9977, 0.6765], ["Zr", 0.896, 0.4787, 0.5418], ["O", 0.1457, 0.699, 0.2782], ["N", 0.0577, 0.5233, 0.4822], ["Zr", 0.7674, 0.9655, 0.6298], ["O", 0.1538, 0.9141, 0.508], ["La", 0.2623, 0.8986, 0.0094], ["Zr", 0.9878, 0.0051, 0.8093], ["O", 0.8575, 0.2634, 0.8836], ["La", 0.8068, 0.2722, 0.3367], ["O", 0.236, 0.2691, 0.5324], ["La", 0.1439, 0.4172, 0.652], ["La", 0.5298, 0.4646, 0.3811], ["O", 0.6541, 0.1428, 0.315], ["La", 0.172, 0.2241, 0.9166], ["La", 0.7613, 0.2677, 0.7018], ["O", 0.3173, 0.2055, 0.7687], ["La", 0.2668, 0.5794, 0.9254], ["La", 0.5419, 0.7905, 0.1631], ["La", 0.2726, 0.9408, 0.3314], ["O", 0.7797, 0.7479, 0.1298], ["O", 0.9343, 0.8587, 0.7387], ["O", 0.5761, 0.745, 0.9711], ["O", 0.1459, 0.9777, 0.1713], ["La", 0.0809, 0.4544, 0.2891], ["O", 0.3961, 0.8045, 0.5961], ["O", 0.6518, 0.8198, 0.5904], ["Zr", 0.5245, 0.7795, 0.4633], ["O", 0.0029, 0.2732, 0.3226], ["N", 0.3393, 0.4627, 0.3087], ["O", 0.393, 0.9644, 0.8523], ["O", 0.394, 0.1099, 0.3341], ["La", 0.8153, 0.1397, 0.0402], ["O", 0.8957, 0.2954, 0.5399], ["O", 0.4729, 0.2826, 0.4627], ["O", 0.8597, 0.6601, 0.5749], ["O", 0.2139, 0.277, 0.2163], ["Zr", 0.297, 0.6299, 0.2353], ["O", 0.5039, 0.3203, 0.2063], ["O", 0.1402, 0.739, 0.9506], ["Zr", 0.2975, 0.2486, 0.3731], ["O", 0.7034, 0.4737, 0.9478], ["O", 0.0976, 0.1091, 0.6896], ["O", 0.6599, 0.73, 0.3432], ["O", 0.9076, 0.9732, 0.9615], ["O", 0.4017, 0.9394, 0.1536]]}, "structure_after_r2scan": {"lattice_angstrom": [[11.924, -0.166, 0.189], [-0.166, 10.985, -0.466], [0.189, -0.466, 11.576]], "sites_fractional": [["O", 0.7284, 0.4577, 0.5721], ["La", 0.0256, 0.1116, 0.5258], ["O", 0.1765, 0.0106, 0.8626], ["O", 0.9453, 0.4716, 0.7178], ["La", 0.9157, 0.4366, 0.955], ["O", 0.7851, 0.3198, 0.1444], ["O", 0.3977, 0.7225, 0.3319], ["Zr", 0.4373, 0.3532, 0.676], ["O", 0.8894, 0.0781, 0.2114], ["O", 0.8657, 0.4809, 0.3622], ["O", 0.4201, 0.1604, 0.6599], ["O", 0.0139, 0.1708, 0.0137], ["N", 0.4766, 0.4528, 0.0187], ["O", 0.9483, 0.5497, 0.1466], ["La", 0.7781, 0.9207, 0.2965], ["La", 0.7664, 0.7805, 0.9431], ["O", 0.2382, 0.4764, 0.0945], ["O", 0.888, 0.0782, 0.7096], ["La", 0.0223, 0.7579, 0.1019], ["Zr", 0.5705, 0.5296, 0.8867], ["N", 0.4414, 0.5695, 0.7692], ["O", 0.6653, 0.9561, 0.1178], ["La", 0.5309, 0.8171, 0.7835], ["La", 0.0108, 0.7762, 0.4831], ["La", 0.0365, 0.678, 0.778], ["O", 0.3692, 0.1929, 0.0078], ["O", 0.1379, 0.0899, 0.3343], ["O", 0.6487, 0.5236, 0.2401], ["O", 0.8669, 0.9554, 0.4903], ["O", 0.6975, 0.9317, 0.8114], ["O", 0.617, 0.2015, 0.0239], ["O", 0.9005, 0.7442, 0.3179], ["Zr", 0.3597, 0.6141, 0.633], ["La", 0.507, 0.1633, 0.8657], ["O", 0.2098, 0.5967, 0.7237], ["Zr", 0.361, 0.351, 0.1222], ["La", 0.5304, 0.1005, 0.1892], ["O", 0.1048, 0.4215, 0.8871], ["O", 0.3468, 0.702, 0.0868], ["Zr", 0.6845, 0.6284, 0.6055], ["Zr", 0.634, 0.3887, 0.0991], ["O", 0.3413, 0.4377, 0.5653], ["N", 0.659, 0.1057, 0.6219], ["O", 0.5763, 0.3579, 0.7804], ["O", 0.6836, 0.6444, 0.7749], ["Zr", 0.5369, 0.1234, 0.5055], ["Zr", 0.0573, 0.1231, 0.1781], ["O", 0.9252, 0.659, 0.9368], ["N", 0.522, 0.6179, 0.5258], ["O", 0.4356, 0.9652, 0.4767], ["Zr", 0.8103, 0.6004, 0.2405], ["La", 0.2844, 0.9924, 0.6684], ["Zr", 0.9086, 0.4925, 0.5464], ["O", 0.1497, 0.7001, 0.2644], ["N", 0.0582, 0.5648, 0.4967], ["Zr", 0.7585, 0.9692, 0.6422], ["O", 0.169, 0.9367, 0.5078], ["La", 0.2796, 0.9103, 0.0017], ["Zr", 0.011, 0.0111, 0.8087], ["O", 0.8188, 0.2672, 0.8803], ["La", 0.8192, 0.2663, 0.3334], ["O", 0.161, 0.2715, 0.4993], ["La", 0.1415, 0.3866, 0.6706], ["La", 0.4931, 0.4475, 0.3896], ["O", 0.6453, 0.1145, 0.3578], ["La", 0.1835, 0.2329, 0.9244], ["La", 0.7698, 0.2865, 0.6945], ["O", 0.3083, 0.3389, 0.7924], ["La", 0.2781, 0.5578, 0.9192], ["La", 0.5373, 0.7678, 0.1544], ["La", 0.2766, 0.9421, 0.3342], ["O", 0.7729, 0.7388, 0.1399], ["O", 0.0291, 0.8669, 0.6978], ["O", 0.5642, 0.7182, 0.9566], ["O", 0.127, 0.9496, 0.1333], ["La", 0.0632, 0.48, 0.2975], ["O", 0.3833, 0.8007, 0.6316], ["O", 0.6413, 0.8237, 0.5913], ["Zr", 0.5071, 0.7919, 0.4702], ["O", 0.0131, 0.2778, 0.2891], ["N", 0.3085, 0.4351, 0.2992], ["O", 0.4126, 0.9692, 0.845], ["O", 0.3744, 0.1543, 0.3535], ["La", 0.8046, 0.1197, 0.0157], ["O", 0.9032, 0.2908, 0.5269], ["O", 0.5313, 0.3064, 0.521], ["O", 0.8511, 0.6745, 0.5779], ["O", 0.2085, 0.2325, 0.1636], ["Zr", 0.2917, 0.6182, 0.2239], ["O", 0.507, 0.3186, 0.2082], ["O", 0.1557, 0.7369, 0.9486], ["Zr", 0.2406, 0.2535, 0.3473], ["O", 0.711, 0.4976, 0.9813], ["O", 0.107, 0.1576, 0.716], ["O", 0.6181, 0.8107, 0.3411], ["O", 0.9164, 0.935, 0.9336], ["O", 0.4053, 0.9386, 0.165]]}, "run_times": ["r²SCAN and HSE06 on the channel's crystal in our DFT code (4 atoms): 11 s on 16 vCPUs (Intel Xeon).", "melt, quench and vibrations of the glass with PET-MAD, 6 runs (97 atoms): 1,622 to 1,742 s each on 4 vCPUs (AMD EPYC).", "r²SCAN relaxation of the glass in our DFT code, 6 runs (97 atoms): 232 to 1,474 s each on 16 vCPUs (AMD EPYC, Intel Xeon).", "levels of the glass in our DFT code, once with HSE06 and twice with dielectric-dependent PBE0, 6 runs (97 atoms): 273 to 1,194 s each on 16 vCPUs (AMD EPYC, Intel Xeon).", "melt and quench of the insulator on the channel with PET-MAD, 10 runs (276 atoms): 1,231 to 2,625 s each on 16 vCPUs (AMD EPYC).", "r²SCAN relaxation of the stack in our DFT code, 10 runs (366 atoms): 362 to 1,132 s each on 16 vCPUs (AMD EPYC, Intel Xeon)."]}